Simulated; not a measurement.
{"series": "Adatoms on Cu(111) with Mo in a quarter of its top layer", "what_changes": "the adatom", "about": "These values are gathered from the members' own records, and the series may have further members that aren't given here. A pair of members is compared in the methods that have both. The methods disagree on it if two put it in opposite orders, each by more than any stated margin, and it's otherwise too close to tell if one is within that margin. Signs are counted likewise. A percentage is null where the mean size is within the margin. Agreement between methods doesn't show that they're right.", "quantities": [{"quantity": "barrier for hopping, in the easiest direction, in eV", "methods_and_checks": ["Plane-wave PAW in the DFT code. Sites and paths were searched on a learned potential that was corrected to each member's first method, and were converged in every semilocal one, while any hybrid's values are single points. A barrier for hopping is the highest saddle on the lowest route that was found from the adatom's lowest site to a copy of it, less that site's energy. On flat faces, mostly of metals, r²SCAN+rVV10's barriers have a median error of 26% against 87 measurements, which misses our mark of 20%. No strained, capped, alloyed or partly covered metal was among them."], "members": [{"member": "Co", "note": "Its own record lists a doubt.", "PBEsol": 0.441, "r²SCAN+rVV10": 0.069, "RPBE": 0.477}, {"member": "Cu", "PBEsol": 0.21, "r²SCAN+rVV10": 0.345, "RPBE": 0.131}, {"member": "Mo", "note": "Its own record lists a doubt.", "PBEsol": 0.725, "r²SCAN+rVV10": 0.483, "RPBE": 0.848}], "agreement": {"margin": 0.02, "all methods": {"on_each_member's_sign": {"agree": 3, "disagree": 0}, "on_each_pair's_order": {"agree": 2, "disagree": 1}}, "r²SCAN+rVV10 against PBEsol": {"on_each_member's_sign": {"agree": 3, "disagree": 0}, "on_each_pair's_order": {"agree": 2, "disagree": 1}, "mean_difference": -0.16, "mean_absolute_difference_as_percent_of_the_mean_size": 54.4, "mean_absolute_difference_in_changes_between_members_as_percent_of_their_mean_size": 98.4}, "RPBE against PBEsol": {"on_each_member's_sign": {"agree": 3, "disagree": 0}, "on_each_pair's_order": {"agree": 3, "disagree": 0}, "mean_difference": 0.0267, "mean_absolute_difference_as_percent_of_the_mean_size": 17.3, "mean_absolute_difference_in_changes_between_members_as_percent_of_their_mean_size": 39.2}}}, {"quantity": "barrier for exchange with a surface atom, in eV", "methods_and_checks": ["Plane-wave PAW in the DFT code. Sites and paths were searched on a learned potential that was corrected to each member's first method, and were converged in every semilocal one, while any hybrid's values are single points. In an exchange the adatom takes a surface atom's place, and that atom becomes the adatom. On flat faces, mostly of metals, r²SCAN+rVV10's barriers have a median error of 26% against 87 measurements, which misses our mark of 20%. No strained, capped, alloyed or partly covered metal was among them."], "members": [{"member": "Co", "note": "Its own record lists a doubt.", "PBEsol": 0.676, "r²SCAN+rVV10": 0.534, "RPBE": 0.638}, {"member": "Cu", "PBEsol": 0.584, "r²SCAN+rVV10": 0.555, "RPBE": 0.499}, {"member": "Mo", "note": "Its own record lists a doubt.", "PBEsol": 0.739, "r²SCAN+rVV10": 0.722, "RPBE": 0.651}], "agreement": {"margin": 0.02, "all methods": {"on_each_member's_sign": {"agree": 3, "disagree": 0}, "on_each_pair's_order": {"agree": 1, "disagree": 1, "too_close_to_tell": 1}}, "r²SCAN+rVV10 against PBEsol": {"on_each_member's_sign": {"agree": 3, "disagree": 0}, "on_each_pair's_order": {"agree": 2, "disagree": 1}, "mean_difference": -0.0627, "mean_absolute_difference_as_percent_of_the_mean_size": 9.4, "mean_absolute_difference_in_changes_between_members_as_percent_of_their_mean_size": 80.6}, "RPBE against PBEsol": {"on_each_member's_sign": {"agree": 3, "disagree": 0}, "on_each_pair's_order": {"agree": 2, "disagree": 0, "too_close_to_tell": 1}, "mean_difference": -0.0703, "mean_absolute_difference_as_percent_of_the_mean_size": 10.6, "mean_absolute_difference_in_changes_between_members_as_percent_of_their_mean_size": 32.3}}}, {"quantity": "adsorption energy, in eV", "methods_and_checks": ["Plane-wave PAW in the DFT code. Sites and paths were searched on a learned potential that was corrected to each member's first method, and were converged in every semilocal one, while any hybrid's values are single points. An adsorption energy is from the clean slab and the free atom, and is negative where the atom binds. Against 26 measured adsorption energies of metal atoms, nearly all on metals, r²SCAN+rVV10's median error is 26% (0.53 eV; always guessing the measured median gives 15%), and it binds too strongly in 21. That misses our mark of 10%."], "members": [{"member": "Co", "note": "Its own record lists a doubt.", "PBEsol": -4.31, "r²SCAN+rVV10": -3.447, "RPBE": -3.09}, {"member": "Cu", "PBEsol": -3.271, "r²SCAN+rVV10": -3.423, "RPBE": -2.457}, {"member": "Mo", "note": "Its own record lists a doubt.", "PBEsol": -5.062, "r²SCAN+rVV10": -3.926, "RPBE": -3.854}, {"member": "Ru", "note": "Its own record lists a doubt, and the adatom is only metastable on the surface. A rearranged structure has an adsorption energy of -6.82 eV in PBEsol.", "PBEsol": -6.076, "r²SCAN+rVV10": -4.97, "RPBE": -4.671}, {"member": "W", "note": "Its own record lists a doubt, and the adatom is only metastable on the surface. A rearranged structure has an adsorption energy of -7.40 eV in PBEsol.", "PBEsol": -6.047, "r²SCAN+rVV10": -5.032, "RPBE": -4.813}], "agreement": {"margin": 0.02, "all methods": {"on_each_member's_sign": {"agree": 5, "disagree": 0}, "on_each_pair's_order": {"agree": 9, "disagree": 1}}, "r²SCAN+rVV10 against PBEsol": {"on_each_member's_sign": {"agree": 5, "disagree": 0}, "on_each_pair's_order": {"agree": 9, "disagree": 1}, "mean_difference": 0.794, "mean_absolute_difference_as_percent_of_the_mean_size": 17.2, "mean_absolute_difference_in_changes_between_members_as_percent_of_their_mean_size": 38.4}, "RPBE against PBEsol": {"on_each_member's_sign": {"agree": 5, "disagree": 0}, "on_each_pair's_order": {"agree": 9, "disagree": 1}, "mean_difference": 1.18, "mean_absolute_difference_as_percent_of_the_mean_size": 23.7, "mean_absolute_difference_in_changes_between_members_as_percent_of_their_mean_size": 16.4}}}]}